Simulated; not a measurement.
{"formula": "Mg3Al2Si3O12", "space_group": "Ia-3d", "property": "dielectric response", "method": {"name": "r²SCAN perturbation theory, at 0 K", "program": "dft", "known_error": "In our tests against measurements, in r²SCAN, electronic permittivities of main-group and closed-shell compounds were typically 4% too high (65 crystals), and static ones under 20 were 4% off (85, mostly measured at room temperature)."}, "notes": ["The indices and the reflectance, at normal incidence, hold well below the gap and above the vibrations, and the polarisability is by Clausius and Mossotti's relation.", "Tensors have x along a and y in the plane of a and b, and a Born tensor is that of the atom at its site's listed position, with a row for each direction of the field.", "The listed frequencies are harmonic, at Γ and transverse, with each degenerate set given once. Stability away from Γ wasn't calculated.", "The remaining notes are on the crystal's structure and ground state.", "The gap in r²SCAN is typically 20 to 30% too narrow, by our tests."], "values": {"static_permittivity": 13.1, "electronic_permittivity": 2.91, "ionic_permittivity": 10.2, "refractive_index": 1.71, "principal_refractive_indices": [1.707, 1.707, 1.707], "birefringence": 0.0, "reflectance_below_the_gap": 0.068, "electronic_polarisability_Å3_per_formula_unit": 17.4, "static_permittivity_tensor": [[13.1, 0, 0], [0, 13.1, 0], [0, 0, 13.1]], "electronic_permittivity_tensor": [[2.91, 0, 0], [0, 2.91, 0], [0, 0, 2.91]], "born_charges_e": [{"site": "Mg", "mean": 2.26, "tensor": [[2.4, 0, 0], [0, 2.19, 0.21], [0, 0.21, 2.19]]}, {"site": "Al", "mean": 3.11, "tensor": [[3.11, -0.22, -0.15], [-0.15, 3.11, -0.22], [-0.22, -0.15, 3.11]]}, {"site": "Si", "mean": 3.08, "tensor": [[3.19, 0, 0], [0, 3.02, -0.06], [0, 0.06, 3.02]]}, {"site": "O", "mean": -1.85, "tensor": [[-1.78, 0.06, 0.33], [0.12, -1.62, -0.11], [0.36, -0.12, -2.15]]}], "infrared_active_frequencies_cm-1": [128, 140, 191, 218, 260, 336, 345, 382, 422, 455, 476, 539, 582, 669, 877, 907, 977], "permittivity_that_each_adds": [3.64, 0.0, 2.07, 0.0, 0.2, 1.22, 0.03, 0.61, 0.06, 1.23, 0.21, 0.05, 0.13, 0.0, 0.4, 0.16, 0.13], "other_optical_frequencies_cm-1": [120, 131, 140, 162, 171, 179, 202, 210, 210, 210, 210, 224, 237, 267, 268, 280, 290, 290, 299, 310, 311, 311, 313, 322, 326, 337, 341, 345, 347, 349, 353, 364, 375, 376, 378, 382, 385, 394, 404, 431, 445, 453, 466, 477, 491, 503, 504, 505, 512, 517, 522, 533, 554, 561, 576, 583, 598, 629, 635, 646, 647, 659, 712, 859, 868, 875, 878, 888, 907, 911, 912, 917, 927, 943, 945, 958, 977, 1033, 1049, 1068], "highest_polar_longitudinal_frequency_cm-1": 1057}, "measured": ["The measured refractive index is 1.714, for sodium light, at 298 K, by matching an immersion liquid, on synthetic crystals (Skinner, 1956).", "An index that is measured with visible or near-infrared light lies above its long-wavelength limit, and the more so the nearer the light is to the gap.", "Measured: refractive index 1.714 (garnet, at 589 nm).", "Measured: refractive index 1.714 (pyrope, at 589 nm, approximate).", "Measured: refractive index 1.702 (pyrope, at 589 nm)."], "structure": {"cell": {"a": 11.449}, "sites": [["Mg", "24c", 0.125, 0, 0.25], ["Al", "16a", 0, 0, 0], ["Si", "24d", 0.375, 0, 0.25], ["O", "96h", 0.033, 0.5506, 0.3467]], "relaxed_in": "r²SCAN", "starting_structure": "a measured one from the Crystallography Open Database"}, "ground_state": {"method": "r²SCAN", "program": "dft", "energy_above_hull_meV_per_atom": 17, "magnetic_order": "none"}, "notes_on_the_results": {"notes": ["Of the 10.2 that the ions add to the mean permittivity, 3.64 comes from the vibration at 128 cm⁻¹ (kinetic energy 73% Mg, 13% O and 10% Al), 2.07 from that at 191 cm⁻¹ (79% Mg and 12% O) and 1.23 from that at 455 cm⁻¹ (59% Al and 36% O). The polar vibrations' mean frequency, weighted by what each adds and taken over inverse squares, is 183 cm⁻¹.", "The lowest optical vibration's kinetic energy is 80% Mg and 18% O, and the highest one's 62% O and 37% Si.", "The structure's symmetry forbids piezoelectricity."]}, "run_times": {"this_property": ["r²SCAN DFPT Γ-point phonons, permittivity and Born charges with their ground state (80 atoms, 3×3×3 k-mesh, further k-points of its own for the field's response): 2.5 min on 16 vCPUs (AMD EPYC)."]}}